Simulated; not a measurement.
{"formula": "Co3Cu2Ga8", "space_group": "Cmmm", "property": "relaxed structure and formation energy", "method": {"name": "r²SCAN", "program": "dft", "known_error": "On alloys and other crystals with few anions or none in our tests, it missed measured formation enthalpies by 0.05 eV per atom and volumes by 1.5% on average. Its competing phases and elements may have used any of our builds. Put on one zero, their energies agreed within 0.13 meV per atom in nine of ten, but about one magnetic run in fifty ended in another state."}, "notes": ["A learned potential took the relaxation's first steps, and DFT finished it. No distortion of lower symmetry was looked for, except any that an order of spins or orbitals brings, so the crystal may be unstable against one.", "The hull is built from a list of measured and predicted phases of these elements, in the same method. Most of those were relaxed by a learned potential and then loosely by DFT, which in a few left the potential's cell as it was.", "In our tests the cohesive energies of 22 transition metals missed by 0.4 eV per atom on average, and a compound carries its elements' errors in proportion.", "The states at the Fermi level are averaged over about 0.1 eV.", "A label such as Co1 counts that element's sites, in the structure's order.", "The formation energy is relative to ferromagnetic fcc Co (lower in r²SCAN than its usual form), fcc Cu and α-Ga.", "Our list of phases has no other structure of this formula, so none was compared.", "r²SCAN puts the magnetic metals Cr, Fe and Co too low in energy beside many of their compounds, so one that has been made can seem unstable, most of all where that element is among its competing phases. In our tests, the formation energies of CoSb, Co₂P, Zr₂Co, HfCo₂, FeGe, FeSi and Cr₃Si lay about 0.1 to 0.2 eV per atom above measured ones, but those of Pt's alloys with Cr or Fe (CrPt₃, FePt, FePt₃ and Fe₃Pt) lay about as far below."], "structure": {"cell": {"a": 8.016, "b": 11.387, "c": 4.025}, "sites": [["Co", "2a", 0, 0, 0], ["Co", "4h", 0.2404, 0, 0.5], ["Cu", "4i", 0, 0.2459, 0], ["Ga", "4j", 0, 0.1268, 0.5], ["Ga", "4j", 0, 0.3832, 0.5], ["Ga", "8p", 0.2386, 0.3799, 0]], "relaxed_in": "r²SCAN", "before_relaxation": {"source": "a calculated one from the Alexandria database", "space_group": "Cmmm", "cell": {"a": 8.174, "b": 11.39, "c": 4.113}, "sites": [["Co", "2a", 0, 0, 0], ["Co", "4h", 0.2409, 0, 0.5], ["Cu", "4i", 0, 0.2455, 0], ["Ga", "4j", 0, 0.1271, 0.5], ["Ga", "4j", 0, 0.3821, 0.5], ["Ga", "8p", 0.2384, 0.3795, 0]]}}, "values": {"formation_energy_eV_per_atom": -0.132, "energy_above_hull_meV_per_atom": 62, "cohesive_energy_eV_per_atom": 3.57, "band_gap_eV": 0.0, "states_at_fermi_level_per_eV_per_atom": 0.35, "unenhanced_sommerfeld_coefficient_mJ_per_K2_per_mol_of_atoms": 0.82, "density_g_per_cm3": 7.79, "volume_Å3_per_atom": 14.13, "magnetic_order": "none", "dimensions_of_bonding": 3, "is_polar": false, "nearest_neighbours_Å": {"Co–Ga": 2.41, "Cu–Ga": 2.43}, "neighbours": {"Co1": "8 Ga (4 at 2.48 and 4 at 2.50 Å), 4 Co at 2.79 Å and 2 Cu at 2.80 Å", "Co2": "8 Ga (2 at 2.41, 4 at 2.44 and 2 at 2.47 Å) and 2 Co at 2.79 Å", "Cu": "8 Ga at 2.43 to 2.55 Å and 1 Co at 2.80 Å", "Ga1": "4 Co (2 at 2.41 and 2 at 2.48 Å), 2 Cu at 2.43 Å and 6 Ga (1 at 2.89, 4 at 2.91 and 1 at 2.92 Å)", "Ga2": "2 Co at 2.47 Å, 2 Cu at 2.55 Å and 6 Ga (1 at 2.66, 4 at 2.78 and 1 at 2.92 Å)", "Ga3": "3 Co (2 at 2.44 and 1 at 2.50 Å), 2 Cu at 2.45 and 2.54 Å and 6 Ga at 2.74 to 2.96 Å"}, "lowest_mixture_of_other_formulas": [{"formula": "CoCuGa3", "space_group": "P3m1", "share_of_atoms": 0.769, "formation_energy_eV_per_atom": -0.192, "structure_is_from": "our own calculations"}, {"formula": "CoGa2", "space_group": "P4/mmm", "share_of_atoms": 0.231, "formation_energy_eV_per_atom": -0.204, "structure_is_by_analogy": true}], "energy_above_that_mixture_meV_per_atom": 62}, "notes_on_the_results": {"notes": ["No lower state came from starting with parallel or opposed spins. The first, coarse run had moments, which died in the relaxation."]}, "run_times": {"relaxation_and_ground_state": ["The learned potential PET-OMat, first guess at the structure, which DFT may not use (13 atoms): 8 s on 4 vCPUs (AMD EPYC).", "r²SCAN single point (13 atoms, 54 k-points, spin-polarised): 6.0 min on 4 vCPUs (Intel Xeon).", "r²SCAN relaxation, 3 runs (13 atoms): from 20 s (224 k-points, spin-polarised, 7 steps) to 35 s (224 k-points, spin-polarised, 6 steps) on 16 vCPUs, summing to 78 s.", "r²SCAN single point, 9 runs (spin-polarised, light settings): from 14 s (13 atoms, 250 k-points) to 53 s (26 atoms, 128 k-points) on 16 vCPUs, summing to 4.6 min.", "r²SCAN single point, 5 runs (13 atoms): from 22 s (250 k-points, light settings) to 59 s (432 k-points) on 4 vCPUs (Intel Xeon), summing to 3.1 min.", "r²SCAN single point with band energies (13 atoms, 250 k-points, bands at 185 k-points): 29 s on 16 vCPUs (Intel Xeon).", "Together these used 2.3 vCPU-hours."]}}